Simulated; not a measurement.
{"material": "amorphous SiO₂/largely crystalline HfO₂ with an oxide layer of 75% Ag and 25% Be", "family": "dipole layers between amorphous silica and largely crystalline hafnia", "design": {"dopant": "Be", "codopant": "Ag", "share": 75}, "added_cations_1e14_per_cm2": {"Ag": 5.44, "Be": 1.81}, "method": "Learned potentials made this structure. NEP89 quenched the two films, and PET-MAD relaxed them, and then, with every mass set to 25 u, melted the middle of the stack at 5000 K, held it at 3200 K for 4.5 ps, cooled it to 1400 K in 9 ps and then to 100 K, and relaxed it. r²SCAN at 500 eV (PAW, Γ point, dipole correction) then relaxed it for up to 12 steps, towards 0.12 eV/Å. Atoms tagged 0 stayed where the potentials put them, and those tagged 2 moved as one body. The undoped stacks' and crystalline oxides' values were calculated beforehand in the DFT code, with the same PAW files. A threshold shift is the vacuum step of a blank, which is the same stack with a layer of HfO₂, less this stack's.", "check_against_measurements": "This method missed its check: for six elements, differences between mean shifts were 0.32 V off, where 0.25 was allowed and predicting no change gives 0.44. That supports a large change's direction, and not its size. The other quantities are unchecked. No measured shift was compared for Ag. No measured shift was compared for Be.", "limits": "There is no silicon channel, gate metal or fixed charge, and the layer was put at the interface by hand. The potentials have no explicit long-range electrostatics. PET-MAD's energies favour large dipoles more than r²SCAN's do, so it probably exaggerates differences between layers. The slab's free faces can set its gap. The melt's height is fixed by an assumed volume for each oxide, which the added thickness mostly repeats.", "note": "This is one small glass. Its step scatters from glass to glass by 0.6 to 1.2 V, depending on the layer, so only the mean of many is a prediction. A state's shares are as the DFT code divides it among the atoms, and another division would give other shares.", "zero_of_the_shifts": "The blank only adds HfO₂ to HfO₂, which should shift nothing, yet its vacuum step lies 0.26 ± 0.05 V from that of the stack with no layer, for an unknown cause. So the zero of these shifts is unsure by about that much, and those from the blank were mostly more negative than the measured ones.", "threshold_shift_of_all_cells_V": {"mean": -0.872, "standard_error": 0.078, "cells": 122, "mean_from_the_stack_with_no_layer": -0.612}, "r2SCAN": {"vacuum_step_hafnia_less_silica_eV": -1.045, "slab_gap_eV": 2.322, "highest_filled_state_shares": {"Si": 0.01, "O": 0.46, "Hf": 0.03, "Be": 0.0, "Ag": 0.5}, "lowest_empty_state_shares": {"Si": 0.05, "O": 0.45, "Hf": 0.05, "Be": 0.01, "Ag": 0.43}, "threshold_shift_V": -0.787, "largest_force_left_eV_per_angstrom": 0.076, "dopants": {"Ag": {"effective_coordination_number": 3.21, "oxygen_bond_angstrom": 2.35, "share_of_its_oxygens_on_Si": 0.73, "share_of_its_oxygens_on_Hf": 0.33}, "Be": {"effective_coordination_number": 3.45, "oxygen_bond_angstrom": 1.581, "share_of_its_oxygens_on_Si": 0.29, "share_of_its_oxygens_on_Hf": 0.71}}, "Si_O_Si_bridges": 44, "oxygens_on_one_Si": 8, "O_O_bonds": 0}, "structure_from_the_learned_potentials": {"cell_angstrom": [10.5, 10.5, 28.0], "elements": "Si O O O O Si O Si O O O O O O O O Si O O O O Si Si O Si Si Si Si O O O O O O O O O Si O O O Si Si O O O Si O Si Si Si Si O O Si O O O O O O O Si Si O O Si Si O Si O O Hf O O O Hf O O Hf O Hf Hf Hf O O O Hf Hf Hf O O O O O O O O O O O Hf O Hf Hf O O O Hf Hf O Hf O Hf O O O O O Hf Hf O O O O O Hf O O O O Hf Hf O Hf O O O O O O O Hf Hf Be Ag O O Ag Ag Ag O O Ag Ag Be O", "tags": "1111100110011010000000000111011101111111110010011001101101101011000000012121111111212112121212121221222211211111112122222122211122122111222212221111111111111", "positions_angstrom": [[1.52, 9.462, 11.231], [5.961, 3.396, 10.966], [8.058, 9.85, 12.48], [2.12, 7.996, 10.894], [4.088, 0.056, 10.26], [8.188, 0.898, 6.696], [1.486, 5.811, 5.048], [4.076, 0.094, 11.899], [9.137, 4.848, 12.934], [5.612, 6.841, 7.044], [10.018, 4.666, 8.307], [8.463, 3.626, 10.282], [9.4, 3.053, 15.626], [2.063, 1.444, 7.667], [8.861, 8.977, 10.164], [3.98, 1.221, 5.719], [5.26, 0.381, 6.29], [0.76, 6.857, 7.363], [5.217, 0.581, 7.89], [10.128, 4.132, 5.8], [8.543, 2.496, 7.023], [6.962, 6.324, 7.842], [1.515, 7.2, 5.957], [6.756, 0.891, 5.884], [4.861, 9.972, 8.998], [2.061, 6.376, 11.022], [9.748, 2.614, 10.573], [8.355, 0.897, 12.841], [9.312, 0.175, 5.722], [0.892, 6.017, 12.131], [7.066, 5.596, 11.768], [3.457, 5.792, 11.53], [3.102, 7.544, 6.17], [0.134, 9.214, 12.046], [5.049, 9.577, 12.625], [2.496, 10.271, 12.24], [6.277, 9.41, 9.605], [0.392, 3.745, 15.555], [1.406, 10.302, 9.874], [10.446, 1.821, 9.286], [6.667, 5.411, 9.205], [5.704, 2.653, 12.419], [1.259, 4.335, 5.761], [4.125, 8.691, 8.305], [1.583, 5.73, 9.62], [7.865, 5.227, 6.977], [2.407, 1.551, 6.037], [8.8, 7.4, 12.412], [8.062, 6.079, 12.981], [0.943, 5.465, 8.184], [9.067, 4.085, 7.056], [7.75, 9.152, 9.002], [6.956, 1.7, 12.781], [0.387, 9.993, 7.586], [9.066, 8.837, 11.762], [8.984, 0.892, 14.292], [1.448, 0.438, 5.341], [9.288, 1.485, 11.637], [4.366, 1.685, 12.248], [7.754, 7.709, 8.275], [0.369, 3.525, 11.412], [8.077, 10.421, 8.041], [7.073, 4.517, 10.522], [0.192, 4.635, 12.619], [0.643, 8.482, 5.404], [5.111, 9.277, 5.965], [0.287, 9.986, 5.963], [4.492, 8.036, 6.848], [2.027, 2.975, 5.303], [0.948, 0.635, 8.588], [1.867, 4.512, 7.264], [0.825, 4.21, 14.038], [8.508, 9.769, 21.414], [8.275, 4.792, 17.349], [4.627, 9.762, 22.9], [9.002, 0.868, 17.044], [10.038, 1.189, 18.796], [3.589, 7.786, 17.442], [6.455, 1.07, 17.31], [2.117, 6.233, 17.506], [5.966, 6.299, 18.496], [4.996, 8.029, 18.856], [0.673, 1.007, 22.511], [2.564, 9.634, 17.301], [7.393, 1.02, 21.131], [8.733, 6.276, 19.388], [8.542, 7.97, 17.282], [5.924, 1.015, 22.525], [6.769, 6.421, 16.52], [3.265, 6.253, 21.42], [3.599, 9.736, 19.188], [1.818, 9.755, 22.938], [6.205, 9.771, 19.177], [4.627, 6.256, 22.902], [3.503, 6.231, 19.314], [1.819, 6.252, 22.939], [0.627, 2.949, 18.741], [7.072, 6.268, 22.952], [1.822, 2.754, 22.938], [6.131, 8.495, 16.991], [4.677, 4.512, 20.937], [0.675, 8.006, 22.516], [4.673, 1.01, 20.939], [0.674, 4.505, 22.514], [2.293, 2.464, 17.664], [3.683, 0.997, 17.266], [4.63, 2.764, 22.894], [5.849, 4.341, 16.908], [7.244, 3.016, 17.55], [9.897, 7.836, 18.765], [1.445, 2.572, 15.874], [4.985, 1.018, 18.834], [5.093, 6.779, 15.509], [9.817, 4.648, 18.658], [9.92, 1.019, 20.927], [3.541, 2.658, 19.322], [9.924, 8.014, 20.932], [4.677, 8.005, 20.942], [9.877, 9.769, 22.885], [5.924, 4.515, 22.527], [8.51, 6.268, 21.42], [1.224, 0.578, 17.979], [7.395, 8.017, 21.134], [7.073, 2.766, 22.947], [7.07, 9.766, 22.944], [9.009, 9.799, 19.199], [4.724, 4.58, 18.736], [5.982, 2.903, 19.061], [2.146, 1.005, 21.123], [9.878, 6.263, 22.893], [8.65, 2.776, 19.147], [8.508, 2.769, 21.416], [3.263, 9.756, 21.421], [3.101, 9.12, 15.456], [7.536, 9.792, 17.64], [0.468, 4.89, 16.728], [9.922, 4.517, 20.931], [2.151, 8.004, 21.13], [7.395, 4.522, 21.136], [2.147, 4.504, 21.125], [0.658, 6.15, 18.913], [9.881, 2.765, 22.887], [5.926, 8.012, 22.529], [3.263, 2.757, 21.416], [3.702, 7.555, 15.786], [1.679, 7.986, 13.969], [7.554, 6.217, 14.5], [5.479, 3.66, 13.63], [4.646, 7.428, 12.41], [5.465, 9.206, 14.782], [7.427, 3.679, 14.7], [3.106, 4.406, 17.493], [2.48, 6.511, 15.534], [3.096, 3.643, 11.985], [3.954, 5.065, 14.421], [9.263, 1.494, 15.616], [1.046, 8.296, 17.647]]}, "structure_after_r2SCAN": {"cell_angstrom": [10.5, 10.5, 28.0], "elements": "Si O O O O Si O Si O O O O O O O O Si O O O O Si Si O Si Si Si Si O O O O O O O O O Si O O O Si Si O O O Si O Si Si Si Si O O Si O O O O O O O Si Si O O Si Si O Si O O Hf O O O Hf O O Hf O Hf Hf Hf O O O Hf Hf Hf O O O O O O O O O O O Hf O Hf Hf O O O Hf Hf O Hf O Hf O O O O O Hf Hf O O O O O Hf O O O O Hf Hf O Hf O O O O O O O Hf Hf Be Ag O O Ag Ag Ag O O Ag Ag Be O", "tags": "1111100110011010000000000111011101111111110010011001101101101011000000012121111111212112121212121221222211211111112122222122211122122111222212221111111111111", "positions_angstrom": [[1.602, 9.466, 11.189], [5.871, 3.392, 10.876], [8.15, 9.774, 12.391], [2.242, 8.05, 10.754], [4.096, 0.083, 10.248], [8.188, 0.898, 6.696], [1.486, 5.811, 5.048], [4.1, 0.113, 11.891], [9.25, 4.83, 12.763], [5.612, 6.841, 7.044], [10.018, 4.666, 8.307], [8.389, 3.545, 10.178], [9.757, 3.083, 15.26], [2.063, 1.444, 7.667], [8.96, 9.044, 10.052], [3.98, 1.221, 5.719], [5.26, 0.381, 6.29], [0.76, 6.857, 7.363], [5.217, 0.581, 7.89], [10.128, 4.132, 5.8], [8.543, 2.496, 7.023], [6.962, 6.324, 7.842], [1.515, 7.2, 5.957], [6.756, 0.891, 5.884], [4.861, 9.972, 8.998], [2.176, 6.438, 10.919], [9.726, 2.603, 10.454], [8.348, 0.85, 12.675], [9.312, 0.175, 5.722], [0.899, 6.11, 11.902], [7.086, 5.506, 11.702], [3.531, 5.849, 11.499], [3.102, 7.544, 6.17], [0.218, 9.156, 11.989], [5.121, 9.617, 12.564], [2.535, 10.258, 12.241], [6.286, 9.408, 9.598], [0.718, 3.809, 15.215], [1.431, 10.372, 9.889], [10.392, 1.798, 9.178], [6.63, 5.398, 9.167], [5.717, 2.602, 12.315], [1.259, 4.335, 5.761], [4.125, 8.691, 8.305], [1.72, 5.747, 9.534], [7.865, 5.227, 6.977], [2.407, 1.551, 6.037], [8.862, 7.327, 12.107], [8.17, 6.052, 12.781], [0.943, 5.465, 8.184], [9.067, 4.085, 7.056], [7.755, 9.157, 8.983], [6.929, 1.557, 12.444], [0.387, 9.993, 7.586], [9.164, 8.81, 11.628], [8.85, 0.913, 14.176], [1.448, 0.438, 5.341], [9.366, 1.481, 11.569], [4.329, 1.714, 12.248], [7.754, 7.709, 8.275], [0.372, 3.569, 11.154], [8.077, 10.421, 8.041], [7.024, 4.461, 10.442], [0.286, 4.685, 12.342], [0.643, 8.482, 5.404], [5.111, 9.277, 5.965], [0.287, 9.986, 5.963], [4.492, 8.036, 6.848], [2.027, 2.975, 5.303], [0.948, 0.635, 8.588], [1.867, 4.512, 7.264], [1.076, 4.269, 13.682], [8.782, 9.872, 21.063], [8.559, 4.841, 16.989], [4.902, 9.865, 22.549], [9.238, 1.011, 16.778], [10.321, 1.3, 18.478], [3.844, 7.895, 17.108], [6.697, 1.175, 16.97], [2.386, 6.331, 17.193], [6.218, 6.421, 18.194], [5.257, 8.156, 18.516], [0.948, 1.11, 22.16], [2.809, 9.732, 16.958], [7.667, 1.123, 20.78], [8.99, 6.372, 19.025], [8.78, 8.084, 16.931], [6.199, 1.118, 22.174], [6.998, 6.545, 16.211], [3.539, 6.356, 21.069], [3.862, 9.843, 18.849], [2.093, 9.858, 22.587], [6.48, 9.887, 18.85], [4.902, 6.359, 22.551], [3.751, 6.324, 18.967], [2.094, 6.355, 22.588], [0.897, 3.051, 18.376], [7.347, 6.371, 22.601], [2.097, 2.856, 22.587], [6.368, 8.631, 16.675], [4.952, 4.615, 20.586], [0.95, 8.108, 22.164], [4.948, 1.113, 20.588], [0.949, 4.608, 22.163], [2.571, 2.56, 17.318], [3.946, 1.085, 16.921], [4.905, 2.867, 22.542], [6.111, 4.462, 16.604], [7.498, 3.102, 17.241], [10.144, 7.932, 18.413], [1.839, 2.688, 15.485], [5.242, 1.117, 18.488], [5.339, 6.929, 15.17], [10.081, 4.741, 18.301], [10.195, 1.122, 20.576], [3.808, 2.753, 18.97], [10.199, 8.116, 20.58], [4.952, 8.107, 20.591], [10.152, 9.871, 22.534], [6.198, 4.618, 22.176], [8.785, 6.371, 21.069], [1.478, 0.688, 17.619], [7.67, 8.119, 20.783], [7.348, 2.869, 22.596], [7.344, 9.869, 22.593], [9.277, 9.895, 18.856], [4.998, 4.689, 18.4], [6.244, 3.002, 18.744], [2.421, 1.108, 20.772], [10.153, 6.366, 22.542], [8.919, 2.88, 18.821], [8.783, 2.872, 21.065], [3.538, 9.859, 21.07], [3.322, 9.207, 15.131], [7.802, 9.91, 17.314], [0.755, 4.963, 16.376], [10.196, 4.62, 20.58], [2.425, 8.106, 20.779], [7.669, 4.624, 20.785], [2.421, 4.607, 20.774], [0.909, 6.251, 18.561], [10.155, 2.868, 22.536], [6.2, 8.115, 22.178], [3.537, 2.859, 21.065], [3.935, 7.672, 15.452], [1.658, 8.06, 13.866], [7.774, 6.261, 14.31], [5.704, 3.553, 13.596], [4.722, 7.376, 12.662], [5.733, 9.577, 14.669], [7.728, 3.611, 14.419], [3.391, 4.505, 17.15], [2.734, 6.606, 15.22], [3.171, 3.77, 12.163], [4.237, 4.966, 14.448], [9.451, 1.578, 15.35], [1.289, 8.394, 17.298]]}, "run_times": ["melt and quench of 2 cells with the learned potential PET-MAD, 64 runs (157 atoms): 2,013 to 5,368 s each on 4 vCPUs (AMD EPYC, Intel Xeon).", "r²SCAN relaxation, 124 runs (157 atoms): 107 to 749 s each on 16 vCPUs (AMD EPYC, Intel Xeon).", "HSE06 single point, 4 runs (157 atoms): 592 to 692 s each on 16 vCPUs (AMD EPYC)."]}